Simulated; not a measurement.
{"formula": "Fe2NiPd", "space_group": "I4/mmm", "property": "band gap", "method": {"name": "HSE06, without phonons or spin–orbit coupling", "program": "dft", "known_error": "In our tests HSE06 closed several narrow gaps, of up to 0.3 eV, and an optical one of 0.75 eV. A zero can also be false where the real crystal has a lower symmetry."}, "notes": ["The remaining notes are on the crystal's structure and ground state.", "r²SCAN puts the magnetic metals Cr, Fe and Co too low in energy beside many of their compounds, so one that has been made can seem unstable, most of all where that element is among its competing phases.", "r²SCAN can give a metal moments that are too large, or that the real one lacks, and can choose the wrong order."], "values": {"band_gap_eV": 0.0}, "structure": {"cell": {"a": 3.671, "c": 7.4}, "sites": [["Fe", "4d", 0, 0.5, 0.25], ["Ni", "2a", 0, 0, 0], ["Pd", "2b", 0, 0, 0.5]], "relaxed_in": "r²SCAN", "starting_structure": "a calculated one from the Alexandria database"}, "ground_state": {"method": "r²SCAN", "program": "dft", "energy_above_hull_meV_per_atom": 30, "band_gap_eV": 0.0, "magnetic_order": "ferromagnetic"}, "notes_on_the_results": {"notes": ["Neither spin has a gap at the Fermi level in HSE06."]}, "run_times": {"this_property": ["HSE06 single point with band energies (4 atoms, 432 k-points, bands at 9 k-points, spin-polarised): 28 s on 16 vCPUs (Intel Xeon).", "HSE06 single point (4 atoms, 432 k-points, spin-polarised): 28 s on 16 vCPUs (AMD EPYC).", "Together these used 15 vCPU-minutes."]}}